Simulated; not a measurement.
{"formula": "LiPaTiO5", "space_group": "C2/c", "property": "refractive index and optical absorption", "method": {"name": "r²SCAN by independent particles, moved to HSE06's gap, without excitons, local fields, phonons or spin–orbit coupling", "program": "dft", "known_error": "In our tests on 54 crystals with direct gaps over 1.2 eV, it missed the refractive index measured below the gap by 3% on average, while Abbe numbers were about a quarter too high, and absorption near the edge was often only half the measured."}, "notes": ["If p, d or f levels of Pa form a band edge, spin–orbit coupling mixes them, which can brighten a weak or forbidden transition, though not one that parity forbids, and can shrink the spread between polarisations. r²SCAN misplaces the f levels of Pa, so the transitions from or to them are unreliable.", "The onsets share the error of HSE06's gap. In our three tests on gaps that end in an empty f level, HSE06 without spin–orbit coupling lay 0 to 1.1 eV above the measured optical gap.", "Coordinates of k are in the reciprocal axes of the conventional cell.", "The remaining notes are on the crystal's structure and ground state.", "Few compounds of Pa have been made, so a missing competing phase is likelier than usual.", "Where empty 5f levels set the gap, that in r²SCAN can be far narrower than a hybrid functional's, and we haven't tested it against measurement.", "With spin–orbit coupling a gap in r²SCAN is usually too narrow, so it needn't be nearer the real one than the gap without."], "caution": "Some of these results are doubtful; see the notes after them.", "structure": {"cell": {"a": 6.267, "b": 10.215, "c": 7.841, "beta": 112.36}, "sites": [["Li", "4e", 0, 0.0259, 0.25], ["Pa", "4c", 0.25, 0.25, 0], ["Ti", "4e", 0, 0.4663, 0.25], ["O", "4e", 0, 0.8341, 0.25], ["O", "8f", -0.0001, 0.3587, 0.0664], ["O", "8f", 0.2418, 0.0714, 0.1611]], "relaxed_in": "r²SCAN", "starting_structure": "a calculated one from the Alexandria database"}, "values": {"refractive_index_at_long_wavelengths": 1.93, "electronic_permittivity": 3.73, "refractive_index_at_589_nm": 1.97, "refractive_index_at_589_nm_by_polarisation": {"along a": 1.91, "perpendicular to the ab plane": 2.0, "along b": 2.0}, "birefringence_at_long_wavelengths": 0.082, "birefringence_at_589_nm": 0.09, "abbe_number": 33, "onset_of_direct_absorption_at_1_per_μm_eV": 5.41, "onset_above_band_gap_eV": 0.33, "onset_of_direct_absorption_at_10_per_μm_eV": 5.71, "direct_absorption_at_589_nm_per_μm": 0, "efficiency_of_an_ideal_solar_cell_0.5_μm_thick_by_direct_absorption_percent": 0.0}, "ground_state": {"method": "r²SCAN", "program": "dft", "energy_above_hull_meV_per_atom": 106, "magnetic_order": "none"}, "notes_on_the_results": {"notes": ["Every transition is moved up by 1.45 eV, which makes the least direct gap 5.15 eV, as in HSE06. The band gap in HSE06 is 5.08 eV, and without phonons nothing is absorbed between the two.", "The transition across r²SCAN's least direct gap, at a point near k = (0.3, 1, −0.15), is weak: its Kane energy 2|p|²/m is 0.01 eV, as a mean over polarisations. The first transition at that point whose mean Kane energy is 1 eV or more lies 1.09 eV higher.", "Some polarisation reaches 1 per μm at 5.33 eV, and at 5.45 eV all of them do, a spread of 0.12 eV. The first polarisation lies at 45° from a and the last at 32° from a, 77° apart.", "Up to 12 eV, the mean ε₂, smoothed by 0.1 eV, has peaks of 4.7 at 6.3 eV and 5.6 at 8.9 eV.", "Spin–orbit coupling, which is left out, narrows the least direct gap by 0.30 eV, and may move the onsets by as much."]}, "run_times": {"this_property": ["HSE06 single point with band energies (16 atoms, 24 k-points, bands at 4 k-points): 79 s on 16 vCPUs (Intel Xeon).", "r²SCAN single point with independent-particle optics (16 atoms, 100 k-points, 142 bands, k·p interpolation between the k-points): 3.4 min on 4 vCPUs (Intel Xeon).", "r²SCAN single point with independent-particle optics (16 atoms, 100 k-points, 1 k-point for the optics, 63 empty bands): 44 s on 4 vCPUs (Intel Xeon).", "Together these used 38 vCPU-minutes."]}}